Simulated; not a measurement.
{"formula": "Rb2CdO2", "space_group": "Pbcn", "property": "orbital make-up of the electronic states", "method": {"name": "r²SCAN, with Löwdin's projections of the states", "program": "our DFT code", "known_error": "In our tests on 61 crystals, our DFT code and VASP agreed within 0.05 eV on a centre and 1 point on a share nine times in ten, but another choice of orbitals often changes a share by 10 to 60% of itself, and typically moves a centre by 0.1 eV, or by 0.3 for an early metal's d and 0.7 for a metal's p."}, "notes": ["Our DFT code projects the states on free atoms' orbitals, made orthogonal by Löwdin's method, and our own script averages over energy, so counts and shares are approximate.", "A shell's centre is the mean energy of the middle 80% of its filled states, over all its element's atoms, and its marks are the means around their 10% and 90% points. Its count includes its share of the bonds, so a formally empty shell has one too.", "What a shell has below the lowest energy that is counted, as in the 2s bands of N, O and F, is left out, so its count can be short.", "In our tests against measurement (in arXiv:1505.05245 and arXiv:2007.11150), r²SCAN put the d states of Zn and Cd 1.6 to 3.2 eV too high.", "Energies are from the valence-band top, and states are counted down to −12 eV, or −17 for Rb 4p and Cd 4d. A shell may have gaps between its marks, so its centre is a mean and needn't be a level. Weight in a distant band can pull a mark far out, and the centre too.", "The shares of the highest filled and the lowest empty state are means over any states that are degenerate with them. Those within 0.3 eV can differ, since a flatter band nearby can outweigh that state.", "These states are calculated without spin–orbit coupling, which would split Rb 4p.", "The remaining notes are on the crystal's structure and ground state.", "The gap of an oxide of Zn, Cd, In or tetravalent Sn in r²SCAN is often half the real one."], "caution": "Some of these results are doubtful; see the notes after them.", "structure": {"cell": {"a": 10.598, "b": 6.373, "c": 6.272}, "sites": [["Rb", "8d", 0.1556, 0.1103, 0.0991], ["Cd", "4c", 0, 0.5356, 0.25], ["O", "8d", 0.0959, 0.3112, 0.4825]], "relaxed_in": "r²SCAN", "starting_structure": "a calculated one from the Materials Project"}, "values": {"filled_shells": {"Rb 4p": {"electrons_per_atom": 6.0, "centre_eV": -10.55, "lower_mark_eV": -11.1, "upper_mark_eV": -10.2}, "Cd 4d": {"electrons_per_atom": 10.0, "centre_eV": -6.68, "lower_mark_eV": -6.9, "upper_mark_eV": -5.9}, "O 2p": {"electrons_per_atom": 5.3, "centre_eV": -1.01, "lower_mark_eV": -3.2, "upper_mark_eV": -0.2}}, "shares_within_0.3_eV_of_the_valence_band_top_percent": {"O 2p": 89, "Cd 4d": 6, "the rest": 5}, "shares_within_0.3_eV_of_the_conduction_band_bottom_percent": {"O 2p": 16, "Cd 4d": 1, "the rest": 83}, "shares_of_the_highest_filled_state_percent": {"O 2p": 90, "Cd 4d": 6, "the rest": 4}, "shares_of_the_lowest_empty_state_percent": {"O 2p": 12, "Cd 4d": 1, "the rest": 86}}, "ground_state": {"method": "r²SCAN", "program": "our DFT code", "energy_above_hull_meV_per_atom": 0, "magnetic_order": "none"}, "notes_on_the_results": {"notes": ["The highest energy at which Rb 4p holds most of the states is −10.06 eV, and the next band begins 2.95 eV above that.", "The rest of the states lies in shells that aren't named, such as most elements' outer s, or in no orbital, as between the atoms. At the conduction-band bottom it is so large that the named shells are a poor description. Most metals' empty p shells aren't projected on, so their neighbours' counts and shares take in part of that weight.", "The remaining notes are on the crystal's structure and ground state.", "Learned potentials relaxed some other structures of this formula and put them higher, and DFT didn't calculate them, so one may still be lower."]}, "run_times": {"this_property": ["Our DFT code, r²SCAN single point with density of states (20 atoms, 48 k-points, 486-point k-mesh for the density of states): 41 s on 16 vCPUs (AMD EPYC)."]}}